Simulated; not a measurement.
{"formula": "NaCa2MoF8", "space_group": "Cmmm", "property": "band gap", "method": {"name": "HSE06, without phonons or spin–orbit coupling", "program": "dft", "known_error": "In our one test on a magnet of a 4d or 5d metal HSE06's gap was about 2 eV wider than the measured one, and in 44 magnetic insulators of 3d metals it missed by 0.7 eV on average."}, "notes": ["The least direct gap is taken within one spin.", "Excitations within a partly filled d shell can absorb light far below this gap.", "An atomic sphere holds only a third to three quarters of a 4d or 5d ion's spin.", "Coordinates of k are in the reciprocal axes of the conventional cell.", "The remaining notes are on the crystal's structure and ground state.", "The gap in r²SCAN+U may be too narrow, but a U on Mo or W can also open a gap in a crystal that is really a metal.", "r²SCAN+U can choose the wrong magnetic order, or give one to a crystal that really has none."], "caution": "The crystal's structure or ground state is in some doubt; see the notes after the results.", "values": {"band_gap_eV": 4.57, "gap_type": "between opposite spins", "valence_top_at": "zone-boundary point k = (0.5, 0.5, 0.5)", "conduction_bottom_at": "Γ", "least_direct_gap_eV": 4.93, "least_direct_gap_at": "Γ", "sizes_of_the_largest_moments_within_atomic_spheres_μB": {"Mo": 1.76}}, "structure": {"cell": {"a": 7.09, "b": 7.207, "c": 7.062}, "sites": [["Na", "2a", 0, 0, 0], ["Ca", "4l", 0, 0.5, 0.2437], ["Mo", "2d", 0, 0, 0.5], ["F", "4g", 0.3071, 0, 0], ["F", "4h", 0.2944, 0, 0.5], ["F", "8n", 0, 0.1891, 0.2804]], "relaxed_in": "r²SCAN+U (U = 2.7 eV on Mo)", "starting_structure": "a calculated one from the Alexandria database"}, "ground_state": {"method": "r²SCAN+U", "program": "dft", "energy_above_hull_meV_per_atom": 40, "band_gap_eV": 4.85, "magnetic_order": "ferromagnetic", "kind_of_order_is_decided_in_this_method": false}, "notes_on_the_results": {"notes": ["The valence top is in the majority spin, and the conduction bottom in the other.", "The remaining notes are on the crystal's structure and ground state.", "The crystal's relaxation moved far from the starting structure.", "The crystal's relaxation began in space group P2/m with 12 atoms in the primitive cell, and ended within 0.03 Å of the higher symmetry of space group Cmmm.", "The magnetic order is undecided, since the lowest states are too close to rank with confidence."]}, "run_times": {"this_property": ["HSE06 single point with band energies (12 atoms, 36 k-points, bands at 6 k-points, spin-polarised): 17 s on 16 vCPUs (AMD EPYC).", "PBEsol+U single point (12 atoms, 16 k-points, spin-polarised): 10 s on 4 vCPUs (Intel Xeon).", "HSE06 single point (12 atoms, 36 k-points, spin-polarised): 27 s on 16 vCPUs (Intel Xeon).", "Together these used 12 vCPU-minutes."]}}